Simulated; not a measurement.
{"formula": "CsMgTiBr6", "space_group": "C2", "property": "Bader charges", "method": {"name": "r²SCAN+U+rVV10 (U = 1.4 eV on Ti), with Bader's analysis of the density", "program": "our DFT code", "known_error": "In our tests on over 100 crystals, our DFT code's and VASP's mean charges of an element differed by 0.01 e in the median, and by about 0.3 e at most, in perchlorates, where our DFT code's match a calculation with all the electrons."}, "notes": ["A Bader charge is not an oxidation state: in a salt it's usually smaller, and in an alloy it also counts how the atoms share the space.", "Our own script averages the atoms' charges, and gives any maximum of the density on a bond between two like atoms of a non-metal or metalloid to those atoms.", "The remaining notes are on the crystal's structure and ground state.", "The crystal's structure is within 0.1 Å of space group P312.", "In our tests on five chlorides and bromides, the gap in r²SCAN with a U was up to 1.5 eV too narrow.", "r²SCAN+U+rVV10 can choose the wrong magnetic order, or give one to a crystal that really has none.", "A U can give moments to a compound with one d electron that really has none, as it does the metal SrVO₃, and VO₂, whose ions really pair.", "With a U, an order of the d orbitals can distort a crystal far more than it really does."], "caution": "The crystal's structure or ground state is in some doubt; see the notes after the results.", "values": {"mean_charges_e": {"Cs": 0.88, "Mg": 1.71, "Ti": 1.82, "Br": -0.74}, "mean_basin_volumes_Å3": {"Cs": 39.4, "Mg": 5.9, "Ti": 10.4, "Br": 38.8}}, "structure": {"cell": {"a": 6.791, "b": 11.723, "c": 8.117, "beta": 90.33}, "sites": [["Cs", "2a", 0, 0, 0], ["Mg", "2b", 0, 0.3304, 0.5], ["Ti", "2b", 0, 0.6669, 0.5], ["Br", "4c", 0.1356, 0.5027, 0.6831], ["Br", "4c", 0.1775, 0.8154, 0.6841], ["Br", "4c", 0.1897, 0.1824, 0.6882]], "relaxed_in": "r²SCAN+U+rVV10 (U = 1.4 eV on Ti)", "starting_structure": "a calculated one from the Alexandria database"}, "ground_state": {"method": "r²SCAN+U+rVV10", "program": "our DFT code", "energy_above_hull_meV_per_atom": 51, "magnetic_order": "ferromagnetic", "kind_of_order_is_decided_in_this_method": false}, "notes_on_the_results": {"notes": ["The basins leave out 11% of the cell, where the density is under 0.001 electrons per bohr³.", "The remaining notes are on the crystal's structure and ground state.", "The crystal's relaxation began in space group P312 with 9 atoms in the primitive cell, and didn't keep that symmetry.", "The magnetic order is undecided, since the lowest states are too close to rank with confidence.", "The gap depends on the order: in r²SCAN+U+rVV10 and on the same k-points, another state, with opposed spins and no net moment, has a gap that is 0.12 eV wider."]}, "run_times": {"this_property": ["Our DFT code, r²SCAN+U+rVV10 single point with Bader charges (9 atoms, 144 k-points, spin-polarised): 58 s on 16 vCPUs (Intel Xeon)."]}}